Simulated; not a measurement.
{"material": "amorphous SiO₂/largely crystalline HfO₂ with an oxide layer of 75% B and 25% Ti", "family": "dipole layers between amorphous silica and largely crystalline hafnia", "design": {"dopant": "B", "codopant": "Ti", "share": 25}, "added_cations_1e14_per_cm2": {"B": 5.44, "Ti": 1.81}, "method": "Learned potentials made this structure. NEP89 quenched the two films, and PET-MAD relaxed them, and then, with every mass set to 25 u, melted the middle of the stack at 5000 K, held it at 3200 K for 4.5 ps, cooled it to 1400 K in 9 ps and then to 100 K, and relaxed it. r²SCAN at 500 eV (PAW, Γ point, dipole correction) then relaxed it for up to 12 steps, towards 0.12 eV/Å. Atoms tagged 0 stayed where the potentials put them, and those tagged 2 moved as one body. The undoped stacks' and crystalline oxides' values were calculated beforehand in the DFT code, with the same PAW files. A threshold shift is the vacuum step of a blank, which is the same stack with a layer of HfO₂, less this stack's.", "check_against_measurements": "This method missed its check: for six elements, differences between mean shifts were 0.32 V off, where 0.25 was allowed and predicting no change gives 0.44. That supports a large change's direction, and not its size. The other quantities are unchecked. No measured shift was compared for B. Measured with Ti alone, in other stacks: about +0.25 V for 1 nm of its oxide (Maeng et al., Applied Physics Letters 96, 082905, 2010).", "limits": "There is no silicon channel, gate metal or fixed charge, and the layer was put at the interface by hand. The potentials have no explicit long-range electrostatics. PET-MAD's energies favour large dipoles more than r²SCAN's do, so it probably exaggerates differences between layers. The slab's free faces can set its gap. The melt's height is fixed by an assumed volume for each oxide, which the added thickness mostly repeats.", "note": "This is one small glass. Its step scatters from glass to glass by 0.6 to 1.2 V, depending on the layer, so only the mean of many is a prediction. A state's shares are as the DFT code divides it among the atoms, and another division would give other shares.", "zero_of_the_shifts": "The blank only adds HfO₂ to HfO₂, which should shift nothing, yet its vacuum step lies 0.26 ± 0.05 V from that of the stack with no layer, for an unknown cause. So the zero of these shifts is unsure by about that much, and those from the blank were mostly more negative than the measured ones. This layer's mean shift is negative from the blank and positive from the stack with no layer, so the calculation doesn't show which way it moves a threshold.", "threshold_shift_of_all_cells_V": {"mean": -0.088, "standard_error": 0.072, "cells": 128, "mean_from_the_stack_with_no_layer": 0.177}, "r2SCAN": {"vacuum_step_hafnia_less_silica_eV": -1.718, "slab_gap_eV": 3.673, "highest_filled_state_shares": {"Si": 0.0, "O": 0.95, "Hf": 0.05, "B": 0.0, "Ti": 0.0}, "lowest_empty_state_shares": {"Si": 0.0, "O": 0.21, "Hf": 0.05, "B": 0.0, "Ti": 0.74}, "threshold_shift_V": -0.114, "largest_force_left_eV_per_angstrom": 0.097, "dopants": {"B": {"effective_coordination_number": 3.08, "oxygen_bond_angstrom": 1.389, "share_of_its_oxygens_on_Si": 0.24, "share_of_its_oxygens_on_Hf": 0.65}, "Ti": {"effective_coordination_number": 4.19, "oxygen_bond_angstrom": 1.844, "share_of_its_oxygens_on_Si": 0.22, "share_of_its_oxygens_on_Hf": 0.78}}, "Si_O_Si_bridges": 44, "oxygens_on_one_Si": 8, "O_O_bonds": 0}, "structure_from_the_learned_potentials": {"cell_angstrom": [10.5, 10.5, 29.0], "elements": "Si O O O O Si O Si O O O O O O O O Si O O O O Si Si O Si Si Si Si O O O O O O O O O Si O O O Si Si O O O Si O Si Si Si Si O O Si O O O O O O O Si Si O O Si Si O Si O O Hf O O O Hf O O Hf O Hf Hf Hf O O O Hf Hf Hf O O O O O O O O O O O Hf O Hf Hf O O O Hf Hf O Hf O Hf O O O O O Hf Hf O O O O O Hf O O O O Hf Hf O Hf O O O O O O O Hf Hf O B O O O O O B O B O O B Ti Ti B O B O O O", "tags": "111110011001101000000000011101110111111111001001100110110110101100000001212111111121211212121212122122221121111111212222212221112212211122221222111111111111111111111", "positions_angstrom": [[1.351, 9.472, 11.367], [6.803, 4.636, 11.961], [7.855, 10.33, 12.833], [1.385, 7.964, 10.838], [4.236, 0.064, 10.6], [8.188, 0.898, 6.931], [1.486, 5.811, 5.282], [3.737, 0.189, 12.143], [0.443, 6.168, 12.378], [5.612, 6.841, 7.278], [10.018, 4.666, 8.541], [8.648, 3.703, 10.308], [8.791, 5.88, 13.986], [2.063, 1.444, 7.902], [8.719, 9.105, 10.5], [3.98, 1.221, 5.953], [5.26, 0.381, 6.524], [0.76, 6.857, 7.597], [5.217, 0.581, 8.125], [10.128, 4.132, 6.035], [8.543, 2.496, 7.258], [6.962, 6.324, 8.077], [1.515, 7.2, 6.191], [6.756, 0.891, 6.119], [4.861, 9.972, 9.233], [1.633, 6.43, 11.308], [9.61, 2.404, 10.472], [7.827, 1.443, 12.582], [9.312, 0.175, 5.957], [2.988, 1.63, 12.206], [8.669, 6.171, 11.211], [2.281, 4.082, 12.177], [3.102, 7.544, 6.405], [0.004, 9.998, 12.088], [4.846, 10.451, 13.303], [2.576, 9.59, 12.407], [6.252, 9.37, 9.808], [10.156, 1.972, 14.489], [1.589, 10.469, 10.113], [10.245, 1.674, 9.168], [6.757, 5.492, 9.478], [6.026, 3.773, 13.061], [1.259, 4.335, 5.995], [4.125, 8.691, 8.54], [1.526, 5.617, 9.906], [7.865, 5.227, 7.212], [2.407, 1.551, 6.272], [9.054, 8.078, 12.931], [9.378, 6.501, 12.634], [0.943, 5.465, 8.418], [9.067, 4.085, 7.29], [7.73, 9.158, 9.233], [6.392, 2.204, 12.669], [0.387, 9.993, 7.821], [8.978, 9.43, 12.058], [8.854, 2.233, 13.554], [1.448, 0.438, 5.576], [8.507, 1.406, 11.104], [6.481, 3.951, 14.611], [7.754, 7.709, 8.51], [0.439, 2.578, 11.373], [8.077, 10.421, 8.276], [7.72, 4.979, 10.694], [1.709, 2.606, 12.374], [0.643, 8.482, 5.638], [5.111, 9.277, 6.2], [0.287, 9.986, 6.198], [4.492, 8.036, 7.083], [2.027, 2.975, 5.538], [0.948, 0.635, 8.822], [1.867, 4.512, 7.498], [1.086, 2.4, 13.837], [8.382, 9.636, 22.18], [1.856, 5.827, 17.432], [4.501, 9.629, 23.666], [6.995, 4.631, 17.945], [3.857, 2.633, 17.803], [0.156, 10.321, 17.645], [10.221, 0.384, 14.755], [1.956, 7.214, 15.988], [4.049, 7.026, 16.216], [1.293, 7.566, 19.876], [0.547, 0.874, 23.276], [2.198, 10.028, 18.115], [7.267, 0.887, 21.896], [10.304, 3.909, 18.436], [7.662, 6.021, 20.092], [5.798, 0.882, 23.29], [6.973, 8.328, 19.079], [3.139, 6.12, 22.185], [1.477, 5.596, 14.96], [1.692, 9.622, 23.704], [2.844, 6.269, 20.09], [4.501, 6.123, 23.667], [3.319, 0.85, 17.243], [1.694, 6.119, 23.704], [5.878, 2.29, 17.139], [6.946, 6.135, 23.718], [1.696, 2.62, 23.703], [3.431, 10.089, 19.962], [4.551, 4.379, 21.702], [0.549, 7.872, 23.281], [4.547, 0.877, 21.704], [0.548, 4.372, 23.28], [3.78, 6.138, 18.278], [2.472, 8.037, 18.196], [4.504, 2.631, 23.659], [10.306, 6.556, 19.344], [8.449, 7.037, 15.619], [9.944, 0.402, 19.54], [4.391, 4.34, 19.05], [6.702, 1.228, 18.711], [5.413, 7.072, 18.911], [8.925, 5.499, 18.51], [9.794, 0.886, 21.693], [4.608, 1.684, 19.449], [9.798, 7.88, 21.697], [4.551, 7.871, 21.708], [9.751, 9.635, 23.651], [5.798, 4.382, 23.292], [8.384, 6.135, 22.185], [0.86, 1.912, 19.382], [7.269, 7.883, 21.9], [6.947, 2.633, 23.712], [6.944, 9.633, 23.709], [4.875, 8.372, 14.48], [6.2, 4.544, 19.934], [8.444, 9.528, 20.034], [2.02, 0.872, 21.888], [9.753, 6.13, 23.658], [0.957, 9.53, 19.845], [8.382, 2.636, 22.181], [3.137, 9.623, 22.187], [4.377, 4.313, 16.56], [0.65, 4.448, 16.33], [4.496, 4.32, 12.935], [9.796, 4.384, 21.696], [2.025, 7.87, 21.895], [7.269, 4.389, 21.901], [2.021, 4.371, 21.89], [8.322, 9.155, 15.777], [9.755, 2.632, 23.653], [5.8, 7.879, 23.294], [3.137, 2.623, 22.182], [6.808, 9.787, 17.521], [5.32, 9.661, 14.328], [9.403, 5.472, 16.542], [1.821, 9.332, 16.043], [8.607, 1.346, 18.483], [6.377, 6.853, 15.603], [3.126, 6.172, 11.996], [4.592, 0.373, 20.105], [7.053, 2.798, 20.035], [5.146, 7.401, 15.445], [1.858, 3.192, 17.645], [8.111, 7.318, 17.778], [3.364, 4.866, 12.395], [6.11, 4.007, 16.391], [10.463, 9.616, 15.969], [7.121, 9.7, 16.163], [10.091, 2.855, 15.804], [0.802, 2.983, 18.568], [6.218, 10.177, 15.239], [10.427, 7.755, 15.704], [5.843, 10.2, 19.816]]}, "structure_after_r2SCAN": {"cell_angstrom": [10.5, 10.5, 29.0], "elements": "Si O O O O Si O Si O O O O O O O O Si O O O O Si Si O Si Si Si Si O O O O O O O O O Si O O O Si Si O O O Si O Si Si Si Si O O Si O O O O O O O Si Si O O Si Si O Si O O Hf O O O Hf O O Hf O Hf Hf Hf O O O Hf Hf Hf O O O O O O O O O O O Hf O Hf Hf O O O Hf Hf O Hf O Hf O O O O O Hf Hf O O O O O Hf O O O O Hf Hf O Hf O O O O O O O Hf Hf O B O O O O O B O B O O B Ti Ti B O B O O O", "tags": "111110011001101000000000011101110111111111001001100110110110101100000001212111111121211212121212122122221121111111212222212221112212211122221222111111111111111111111", "positions_angstrom": [[1.292, 9.448, 11.348], [6.763, 4.582, 11.956], [7.772, 10.279, 12.761], [1.315, 7.935, 10.833], [4.212, 0.069, 10.589], [8.188, 0.898, 6.931], [1.486, 5.811, 5.282], [3.663, 0.181, 12.114], [0.368, 6.155, 12.386], [5.612, 6.841, 7.278], [10.018, 4.666, 8.541], [8.59, 3.686, 10.256], [8.63, 5.83, 13.932], [2.063, 1.444, 7.902], [8.723, 9.075, 10.479], [3.98, 1.221, 5.953], [5.26, 0.381, 6.524], [0.76, 6.857, 7.597], [5.217, 0.581, 8.125], [10.128, 4.132, 6.035], [8.543, 2.496, 7.258], [6.962, 6.324, 8.077], [1.515, 7.2, 6.191], [6.756, 0.891, 6.119], [4.861, 9.972, 9.233], [1.558, 6.406, 11.316], [9.556, 2.392, 10.45], [7.738, 1.388, 12.513], [9.312, 0.175, 5.957], [2.896, 1.612, 12.177], [8.611, 6.142, 11.194], [2.149, 4.053, 12.34], [3.102, 7.544, 6.405], [-0.044, 9.988, 12.073], [4.743, 10.443, 13.298], [2.525, 9.562, 12.373], [6.251, 9.379, 9.813], [10.026, 1.795, 14.467], [1.569, 10.447, 10.107], [10.246, 1.676, 9.167], [6.716, 5.49, 9.468], [5.945, 3.71, 13.021], [1.259, 4.335, 5.995], [4.125, 8.691, 8.54], [1.507, 5.588, 9.916], [7.865, 5.227, 7.212], [2.407, 1.551, 6.272], [9.014, 8.053, 12.921], [9.294, 6.473, 12.625], [0.943, 5.465, 8.418], [9.067, 4.085, 7.29], [7.724, 9.157, 9.226], [6.304, 2.15, 12.598], [0.387, 9.993, 7.821], [8.939, 9.396, 12.04], [8.756, 2.147, 13.519], [1.448, 0.438, 5.576], [8.442, 1.385, 11.049], [6.331, 3.834, 14.601], [7.754, 7.709, 8.51], [0.345, 2.585, 11.399], [8.077, 10.421, 8.276], [7.663, 4.95, 10.681], [1.602, 2.555, 12.416], [0.643, 8.482, 5.638], [5.111, 9.277, 6.2], [0.287, 9.986, 6.198], [4.492, 8.036, 7.083], [2.027, 2.975, 5.538], [0.948, 0.635, 8.822], [1.867, 4.512, 7.498], [0.971, 2.225, 13.859], [8.026, 9.415, 22.149], [1.589, 5.643, 17.395], [4.145, 9.408, 23.635], [6.67, 4.418, 17.901], [3.548, 2.431, 17.772], [-0.125, 10.197, 17.598], [10.038, 0.196, 14.679], [1.696, 7.022, 15.949], [3.801, 6.859, 16.183], [0.968, 7.365, 19.837], [0.191, 0.653, 23.246], [1.895, 9.824, 18.086], [6.91, 0.666, 21.866], [9.977, 3.723, 18.439], [7.36, 5.796, 20.068], [5.442, 0.661, 23.26], [6.677, 8.111, 19.052], [2.783, 5.899, 22.155], [1.175, 5.408, 14.947], [1.336, 9.401, 23.674], [2.508, 6.042, 20.065], [4.145, 5.902, 23.637], [3.003, 0.661, 17.224], [1.337, 5.898, 23.674], [5.585, 2.027, 17.127], [6.59, 5.914, 23.688], [1.34, 2.4, 23.673], [3.079, 9.886, 19.95], [4.195, 4.158, 21.672], [0.193, 7.652, 23.25], [4.191, 0.656, 21.674], [0.192, 4.151, 23.249], [3.48, 5.962, 18.278], [2.19, 7.834, 18.197], [4.148, 2.41, 23.629], [9.987, 6.39, 19.245], [8.198, 6.886, 15.604], [9.622, 0.211, 19.499], [4.083, 4.145, 18.995], [6.375, 0.99, 18.712], [5.125, 6.83, 18.933], [8.605, 5.288, 18.471], [9.438, 0.665, 21.662], [4.251, 1.49, 19.443], [9.442, 7.66, 21.667], [4.195, 7.651, 21.677], [9.395, 9.415, 23.62], [5.442, 4.161, 23.262], [8.028, 5.914, 22.155], [0.512, 1.742, 19.412], [6.913, 7.663, 21.869], [6.591, 2.412, 23.682], [6.588, 9.412, 23.679], [4.51, 8.41, 14.56], [5.871, 4.342, 19.898], [8.104, 9.329, 20.002], [1.664, 0.651, 21.858], [9.396, 5.909, 23.628], [0.61, 9.316, 19.786], [8.026, 2.415, 22.151], [2.781, 9.402, 22.156], [4.11, 4.033, 16.474], [0.362, 4.278, 16.332], [4.429, 4.264, 12.868], [9.44, 4.163, 21.666], [1.669, 7.65, 21.865], [6.913, 4.168, 21.871], [1.665, 4.15, 21.86], [8.128, 9.017, 15.829], [9.398, 2.411, 23.622], [5.444, 7.658, 23.264], [2.781, 2.403, 22.151], [6.503, 9.566, 17.504], [5.111, 9.625, 14.338], [9.089, 5.262, 16.504], [1.554, 9.14, 16.051], [8.274, 1.134, 18.45], [6.131, 6.911, 15.503], [3.041, 6.12, 12.007], [4.241, 0.172, 20.094], [6.717, 2.593, 19.998], [4.862, 7.374, 15.427], [1.555, 3.022, 17.694], [7.788, 7.107, 17.75], [3.265, 4.814, 12.419], [5.841, 3.721, 16.362], [10.2, 9.448, 15.939], [6.901, 9.535, 16.168], [9.919, 2.612, 15.82], [0.48, 2.805, 18.582], [6.082, 10.063, 15.206], [10.17, 7.574, 15.732], [5.485, 9.987, 19.804]]}, "run_times": ["melt and quench of 2 cells with the learned potential PET-MAD, 64 runs (165 atoms): 2,406 to 5,073 s each on 4 vCPUs (AMD EPYC, Intel Xeon).", "r²SCAN relaxation, 128 runs (165 atoms): 118 to 1,093 s each on 16 vCPUs (AMD EPYC, Intel Xeon).", "HSE06 single point, 4 runs (165 atoms): 463 to 652 s each on 16 vCPUs (AMD EPYC, Intel Xeon)."]}